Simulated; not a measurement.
{"title": "On bare bixbyite Sc₂O₃(111), NbCl₅ converts the oxide: one Sc atom leaves with Cl ligands, and the rest of the reagent stays", "sort": "conversion", "process": "A model of a step in thermal atomic layer etching. Materials and reagents are varied systematically, so this pair needn't be a known or workable etch.", "surface": "bare bixbyite Sc₂O₃(111). The reacting atom is one of the top Sc atoms, chosen for its low coordination. It starts with 5 O as neighbours.", "notation": "Each energy is that of its equation's right side less the left, so it's negative where energy is released. What isn't in square brackets is a gas.", "series": [{"series": "On oxides, NbCl₅ converts the oxide: a metal atom leaves with Cl ligands, and the rest of the reagent stays", "what_changes": "the surface", "here": "bare bixbyite Sc₂O₃(111)"}, {"series": "On the (111) face of a bixbyite oxide, NbCl₅ converts the oxide: a metal atom leaves with Cl ligands, and the rest of the reagent stays", "what_changes": "the compound", "here": "Sc₂O₃"}, {"series": "On bare bixbyite Sc₂O₃(111), a reagent converts the oxide: one Sc atom leaves with Cl ligands, and the rest of the reagent stays", "what_changes": "the reagent", "here": "NbCl₅"}], "method": {"slab": "The slab was cut from the crystal, at r²SCAN+rVV10's lattice, as a stoichiometric and nonpolar one whose ending the learned potential PET-MAD chose. Both its sides were relaxed in r²SCAN+rVV10 before its lowest atoms were held. For this record DFT relaxed all but the 34 held atoms of the slab's 120 (Sc₄₈O₇₂), in a periodic cell of 13.88 by 13.88 Å at 60° (1.67 nm²) that is 27.5 Å high.", "dft": "Plane-wave PAW DFT in our DFT code, with a cutoff of 570 eV (around which the plane waves fade out), the Γ point alone, Gaussian smearing of 0.02 eV and a dipole correction. Each gas is one molecule in a box, at the same cutoff. Structures were converged on r²SCAN+rVV10's own forces, to 0.03 eV/Å unless a doubt says otherwise, by our optimiser, in which a learned potential only chooses the next point. Each energy is then a single point with a search for lower electronic states, magnetic ones included. The values in HSE06-D3(BJ), rev-vdW-DF2, RPBE and ωB97M-V are such single points on r²SCAN+rVV10's structures, and not those methods' own minima or saddles. RPBE has no dispersion term, so can put a state that dispersion binds, as it does a large adsorbed molecule, far too high.", "search": "Each changed surface was searched with the potential PET-MAD-S 1.6, learned from r²SCAN without spin, with D3(BJ) added, in 432 relaxations from random starts, short hot dynamics, ligands placed anew and hops of anions. Only forms in which every ligand is whole and bonded to some metal atom or the new centre, and no other metal atom has moved by over 1.6 Å, were counted. Those counts include a deeper search, from new starts and with more moves of anions, for the surface with 1 Nb in place of its Sc atom, and 2 Cl adsorbed. Molecules' shapes and spins were searched with the learned potential OrbMol-v2. DFT relaxed the lowest one or few of each, and its own lowest is given. A lower form may exist."}, "known_errors": ["This sort of step hasn't been checked against measurements on surfaces.", "A search with twice the effort and another seed led DFT to a form of one of the changed surfaces over 0.1 eV lower in 11 of 46 repeated cases (by up to 1.33 eV). Those repeats were made without any deeper search. On halides, slabs with 1.5 to 2.1 times the atoms changed 12 cases' energies by 0.076 eV on average (2.1% of their mean size), and by at most 0.22. VASP, on the same structures and where it found the same total moments, changed 26 cases' energies by 0.035 eV on average (1.3% of their mean size), and by at most 0.18. A finer k-mesh changed 24 cases' energies by 0.007 eV on average (0.2% of their mean size), and by at most 0.08.", "With two or more ligands on the atom, one search alone can miss a far lower form. ", "Molecules and crystals passed our check of the changes between like cases, against measured or tabulated enthalpies, which include the vibrations that these energies lack. r²SCAN+rVV10's mean errors, with their shares of the enthalpies' mean size, were 0.17 eV (5%) for 19 sublimations of halides, 0.10 eV (9%) for 13 gaseous dimers and adducts, 0.31 eV (33%) for 9 gas reactions that each exchange two to four F for Cl (half of it from InF₃ alone) and 0.33 eV (35%) for 4 reactions that form gaseous acetylacetonates. In the first two groups its values mostly lie above the enthalpies. On r²SCAN+rVV10's structures the four shares were 4, 8, 50 and 52% in HSE06-D3(BJ); 11, 10, 39 and 46% in rev-vdW-DF2; 43, 42, 41 and 53% in RPBE; 4, 5, 35 and 24% in ωB97M-V.", "Energies are electronic ones, extrapolated to no smearing, with no zero-point, thermal or entropy terms and no spin–orbit coupling. They hold for this slab and coverage, and the slab's size wasn't varied for this case.", "These are differences between minima. No barrier was calculated, nor any decomposition of the ligands, and each gas is the one written molecule, though some would condense or form larger ones.", "A conversion counts from the free reagent and the bare surface, so it includes the binding of all that stays. The merely adsorbed reagent may lie far lower, so a negative value doesn't show that the oxide is etched."], "values": [{"quantity": "energy of the conversion", "definition": "[the starting surface] + NbCl₅ → [the surface with 1 Nb in place of its Sc atom, and 2 Cl adsorbed] + ScCl₃", "eV": {"r²SCAN+rVV10": -3.33, "HSE06-D3(BJ)": -3.54, "rev-vdW-DF2": -2.92, "RPBE": -2.64, "ωB97M-V": -3.75}, "agreement": "The 4 methods with dispersion agree on the sign, and span 0.83 eV, or 25% of r²SCAN+rVV10's value. RPBE, without dispersion, has the same sign as r²SCAN+rVV10."}], "states": {"about": "All of these are r²SCAN+rVV10's, unless a key names another method. An atom's number is its place in the cell, and a bonded neighbour is any atom within about 1.3 times the sum of the covalent radii. A slab's gap and edges are those of the whole thin slab at its k-points, surface states and underside included, so they aren't the material's own. Where a molecule has no bound empty level, its LUMO is a state of its box. The dipole is the whole cell's, and is positive where its positive end is on top. Numbers differ from state to state. Positions are those of the reacting atom, its ligands and their bonded neighbours, or of the atoms around a vacancy, with the vacuum along +z.", "each": [{"state": "the starting surface", "formula": "Sc₄₈O₇₂", "bonded_neighbours_Å": {"Sc23": "O100 2.03, O74 2.04, O104 2.08, O101 2.09, O83 2.23"}, "bonds_that_tie_it_to_the_surface_Å": {"Sc23": [2.03, 2.04, 2.08, 2.09, 2.23]}, "bader_charges_e": {"Sc23": 2.08}, "gap_eV": {"r²SCAN+rVV10": 4.13, "HSE06-D3(BJ)": 5.11}, "band_edges_from_the_vacuum_eV": {"r²SCAN+rVV10": {"highest_filled": -6.4, "lowest_empty": -2.27}, "HSE06-D3(BJ)": {"highest_filled": -7.08, "lowest_empty": -1.97}}, "dipole_e_Å": 0.0, "positions_Å": "Sc23 18.87 11.12 12.78; O74 19.23 11.01 10.78; O83 17.01 12.08 12.01; O100 17.41 9.79 13.26; O101 19.23 13.15 13.15; O104 20.63 10.08 13.15"}, {"state": "NbCl₅", "formula": "NbCl₅", "bonded_neighbours_Å": {"Nb1": "Cl6 2.27, Cl4 2.27, Cl5 2.27, Cl2 2.32, Cl3 2.32"}, "bader_charges_e": {"Nb1": 2.41, "Cl6": -0.47}}, {"state": "the surface with 1 Nb in place of its Sc atom, and 2 Cl adsorbed", "formula": "NbSc₄₇O₇₂Cl₂", "other_starts_relaxed_by_dft_lie_higher_by_eV": [0.2, 0.32, 0.5], "bonded_neighbours_Å": {"Nb120": "O99 1.88, O100 1.90, O103 1.92, O73 1.92, O82 2.17"}, "bonds_that_tie_it_to_the_surface_Å": {"Nb120": [1.88, 1.9, 1.92, 1.92, 2.17]}, "ligands'_bonds_to_metal_atoms_Å": ["Cl: Cl121–Sc30 2.95, Cl121–Sc36 2.68, Cl121–Sc41 2.75", "Cl: Cl122–Sc22 2.69, Cl122–Sc26 2.67, Cl122–Sc47 2.99"], "bader_charges_e": {"Nb120": 2.77, "Cl121": -0.78, "Cl122": -0.78, "sum over the ligands": -1.56}, "gap_eV": {"r²SCAN+rVV10": 3.78, "HSE06-D3(BJ)": 4.86}, "band_edges_from_the_vacuum_eV": {"r²SCAN+rVV10": {"highest_filled": -7.05, "lowest_empty": -3.27}, "HSE06-D3(BJ)": {"highest_filled": -7.74, "lowest_empty": -2.88}}, "dipole_e_Å": -0.59, "positions_Å": "Sc22 15.56 10.75 12.82; Sc26 17.22 14.05 12.64; Sc30 15.95 16.94 12.38; Sc36 20.85 7.92 12.64; Sc41 24.56 8.15 12.82; Sc47 13.61 13.80 12.41; O73 19.27 10.99 10.82; O82 17.10 11.99 11.91; O99 17.60 9.91 13.32; O100 19.22 12.91 13.21; O103 20.53 10.17 13.12; Nb120 18.91 11.11 12.71; Cl121 22.63 7.02 14.43; Cl122 15.62 12.91 14.43"}, {"state": "ScCl₃", "formula": "ScCl₃", "bonded_neighbours_Å": {"Sc1": "Cl3 2.27, Cl4 2.28, Cl2 2.28"}, "bader_charges_e": {"Sc1": 1.98, "Cl2": -0.66, "Cl3": -0.66, "Cl4": -0.66}, "homo_lumo_gap_eV": {"r²SCAN+rVV10": 4.29, "HSE06-D3(BJ)": 5.26}, "positions_Å": "Sc1 7.65 8.09 7.70; Cl2 9.84 8.27 7.10; Cl3 6.17 7.08 6.30; Cl4 6.94 8.92 9.69"}]}, "run_times": ["r²SCAN+rVV10 relaxation in our DFT code, with the learned potential PET-MAD choosing the steps, 5 runs (120 to 122 atoms): 40 to 94 s each on 16 vCPUs (AMD EPYC).", "r²SCAN+rVV10 single point in our DFT code, with a search for lower electronic states, 5 runs (120 to 122 atoms): 96 to 243 s each on 16 vCPUs (AMD EPYC, Intel Xeon).", "search for low forms with the learned potential PET-MAD and D3(BJ), 4 runs (122 atoms): 1,192 to 4,020 s each on 16 vCPUs (AMD EPYC, Intel Xeon).", "search for low forms with the learned potential PET-MAD and D3(BJ) (120 atoms): 2,030 s on 32 vCPUs (Intel Xeon).", "rev-vdW-DF2 single point in our DFT code, with a search for lower electronic states, 2 runs (120 to 122 atoms): 44 to 167 s each on 16 vCPUs (AMD EPYC, Intel Xeon Platinum 8375C).", "RPBE single point in our DFT code, with a search for lower electronic states, 2 runs (120 to 122 atoms): 34 to 116 s each on 16 vCPUs (AMD EPYC, Intel Xeon).", "HSE06-D3(BJ) single point in our DFT code, with a search for lower electronic states (120 atoms): 22 s on one H200.", "ωB97M-V single point in our DFT code, with a search for lower electronic states (120 atoms): 44 s on one H200.", "search for a molecule's low forms with the learned potential OrbMol-v2, 2 runs (4 to 6 atoms): 16 to 24 s each on 8 vCPUs (AMD EPYC).", "r²SCAN+rVV10 relaxation of a molecule in our DFT code, with the learned potential OrbMol-v2 choosing the steps, 2 runs (4 to 6 atoms): 13 to 29 s each on 16 vCPUs (AMD EPYC).", "r²SCAN+rVV10 single point of a molecule in our DFT code, with a search for lower electronic states, 2 runs (4 to 6 atoms): 41 to 67 s each on 8 vCPUs (AMD EPYC).", "rev-vdW-DF2 single point of a molecule in our DFT code, with a search for lower electronic states, 2 runs (4 to 6 atoms): 23 to 49 s each on 8 vCPUs (AMD EPYC).", "RPBE single point of a molecule in our DFT code, with a search for lower electronic states, 2 runs (4 to 6 atoms): 10 to 21 s each on 8 vCPUs (AMD EPYC).", "HSE06-D3(BJ) single point of a molecule in our DFT code, with a search for lower electronic states (6 atoms): 12 s on one H200.", "ωB97M-V single point of a molecule in our DFT code, with a search for lower electronic states (6 atoms): 22 s on one H200.", "HSE06-D3(BJ) single point in our DFT code, with a search for lower electronic states (122 atoms): 22 s on one H100.", "ωB97M-V single point in our DFT code, with a search for lower electronic states (122 atoms): 68 s on one H100.", "HSE06-D3(BJ) single point of a molecule in our DFT code, with a search for lower electronic states (4 atoms): 28 s on 8 vCPUs (AMD EPYC).", "ωB97M-V single point of a molecule in our DFT code, with a search for lower electronic states (4 atoms): 59 s on 8 vCPUs (AMD EPYC)."]}